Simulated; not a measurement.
{"formula": "In6S7", "space_group": "P2_1/m", "property": "core-level shift in X-ray photoemission", "of": {"line": "S 2p", "reference": "2H-TaS₂, in space group 194"}, "method": {"name": "r²SCAN without spin–orbit coupling, with a core electron taken out of one atom in a supercell of 78 atoms, and the valence electrons relaxed (ΔSCF). Our own script subtracts the reference crystal's result", "program": "VASP 6.6.1, with our DFT code and pydefect 0.10.1 for a charged supercell's images", "known_error": "In our tests on 31 lines of mostly covalent crystals with a gap and no oxygen or halogen, it missed the measured shifts by 0.3 eV on average, usually too high, and by about 0.9 in diamond, AlN and ZnS, while in ionic oxides most shifts were about 1 eV too high."}, "notes": ["The hole leaves the supercell charged. The screening part includes a correction of +0.17 eV for its periodic images, with the electrons' permittivity of 8.6 to 9.1 that our DFT code gives in r²SCAN.", "Counted from the valence band's top, as the known error's measurements of such crystals are too, a shift tells as much of that top as of the atom's charge. Counted from the Fermi level, as most spectra are, the line would lie higher by up to that top's real distance from the conduction band. The top is r²SCAN's, whose error differs between kinds of state, so a small shift between two crystals with unlike tops may be the functional's.", "The sites of S are numbered as the structure lists them, and a value without a site is the mean over its atoms.", "A positive shift is a higher binding energy than the reference's. The initial-state part is from the level's depth in the ground state, and the screening part is positive where the hole is screened less well than in the reference. Satellites, vibrations and surfaces are left out.", "The level's depth is from the crystal's own cell, and the screening part from two runs of the supercell with the same settings, with the hole and without. There the hole's atom is a species of its own, and the others may have softer PAW files.", "The reference was calculated at its measured structure."], "caution": "The crystal's structure or ground state is in some doubt; see the notes after the results.", "values": {"binding_energy_from_the_valence_band_top_eV": 161.38, "binding_energy_shift_eV": 0.57, "initial_state_part_eV": 0.34, "screening_part_eV": 0.23, "binding_energy_from_the_valence_band_top_by_site_eV": {"S1": 161.33, "S2": 161.2, "S3": 161.57, "S4": 161.31, "S5": 161.49, "S6": 161.33, "S7": 161.42}, "binding_energy_shift_by_site_eV": {"S1": 0.52, "S2": 0.39, "S3": 0.76, "S4": 0.5, "S5": 0.68, "S6": 0.52, "S7": 0.61}, "initial_state_part_by_site_eV": {"S1": 0.26, "S2": 0.17, "S3": 0.55, "S4": 0.29, "S5": 0.45, "S6": 0.3, "S7": 0.38}, "screening_part_by_site_eV": {"S1": 0.26, "S2": 0.22, "S3": 0.21, "S4": 0.21, "S5": 0.23, "S6": 0.22, "S7": 0.23}, "counted_from": "the valence band's top", "reference_counted_from": "the Fermi level"}, "structure": {"cell": {"a": 9.168, "b": 3.906, "c": 17.39, "beta": 101.98}, "sites": [["In", "2e", 0.0239, 0.25, 0.1035], ["In", "2e", 0.0711, 0.25, 0.6238], ["In", "2e", 0.327, 0.25, 0.9689], ["In", "2e", 0.4719, 0.25, 0.7768], ["In", "2e", 0.6442, 0.25, 0.4531], ["In", "2e", 0.8172, 0.25, 0.6875], ["S", "2e", 0.1163, 0.25, 0.8485], ["S", "2e", 0.1671, 0.25, 0.4971], ["S", "2e", 0.2381, 0.25, 0.2286], ["S", "2e", 0.537, 0.25, 0.0894], ["S", "2e", 0.5583, 0.25, 0.5898], ["S", "2e", 0.7511, 0.25, 0.324], ["S", "2e", 0.8313, 0.25, 0.9675]], "relaxed_in": "r²SCAN", "starting_structure": "a measured one from the Crystallography Open Database"}, "ground_state": {"method": "r²SCAN", "program": "our DFT code", "energy_above_hull_meV_per_atom": 23, "magnetic_order": "none"}, "notes_on_the_results": {"notes": ["The remaining notes are on the crystal's structure and ground state.", "In r²SCAN, a gap as narrow as this crystal's is often half the real one, or less."]}, "run_times": {"this_property": ["Our DFT code, r²SCAN DFPT permittivity and Born charges with their ground state (26 atoms, 60 k-points, further k-points of its own for the field's response): 3.7 min on 16 vCPUs (AMD EPYC).", "pydefect, image-charge correction: 3 s on 4 vCPUs (AMD EPYC).", "Its runs, timed or not, include those on its reference."]}}